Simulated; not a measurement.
{"material": "amorphous SiO₂/largely crystalline HfO₂ with an oxide layer of 50% La and 50% Nb", "family": "dipole layers between amorphous silica and largely crystalline hafnia", "design": {"dopant": "La", "codopant": "Nb", "share": 50}, "added_cations_1e14_per_cm2": {"La": 3.63, "Nb": 3.63}, "method": "Learned potentials made this structure. NEP89 quenched the two films, and PET-MAD relaxed them, and then, with every mass set to 25 u, melted the middle of the stack at 5000 K, held it at 3200 K for 4.5 ps, cooled it to 1400 K in 9 ps and then to 100 K, and relaxed it. r²SCAN at 500 eV (PAW, Γ point, dipole correction) then relaxed it for up to 12 steps, towards 0.12 eV/Å. Atoms tagged 0 stayed where the potentials put them, and those tagged 2 moved as one body. The undoped stacks' and crystalline oxides' values were calculated beforehand in the DFT code, with the same PAW files. A threshold shift is the vacuum step of a blank, which is the same stack with a layer of HfO₂, less this stack's.", "check_against_measurements": "This method missed its check: for six elements, differences between mean shifts were 0.32 V off, where 0.25 was allowed and predicting no change gives 0.44. That supports a large change's direction, and not its size. The other quantities are unchecked. No measured shift was compared for Nb.", "limits": "There is no silicon channel, gate metal or fixed charge, and the layer was put at the interface by hand. The potentials have no explicit long-range electrostatics. PET-MAD's energies favour large dipoles more than r²SCAN's do, so it probably exaggerates differences between layers. The slab's free faces can set its gap. The melt's height is fixed by an assumed volume for each oxide, which the added thickness mostly repeats.", "note": "This is one small glass. Its step scatters from glass to glass by 0.6 to 1.2 V, depending on the layer, so only the mean of many is a prediction. A state's shares are as the DFT code divides it among the atoms, and another division would give other shares.", "zero_of_the_shifts": "The blank only adds HfO₂ to HfO₂, which should shift nothing, yet its vacuum step lies 0.26 ± 0.05 V from that of the stack with no layer, for an unknown cause. So the zero of these shifts is unsure by about that much, and those from the blank were mostly more negative than the measured ones.", "threshold_shift_of_all_cells_V": {"mean": -0.347, "standard_error": 0.067, "cells": 127, "mean_from_the_stack_with_no_layer": -0.077}, "r2SCAN": {"vacuum_step_hafnia_less_silica_eV": -1.677, "slab_gap_eV": 3.618, "highest_filled_state_shares": {"O": 0.94, "Si": 0.0, "Hf": 0.03, "Nb": 0.0, "La": 0.03}, "lowest_empty_state_shares": {"O": 0.35, "Si": 0.0, "Hf": 0.08, "Nb": 0.55, "La": 0.02}, "threshold_shift_V": 0.448, "largest_force_left_eV_per_angstrom": 0.106, "dopants": {"La": {"effective_coordination_number": 4.44, "oxygen_bond_angstrom": 2.402, "share_of_its_oxygens_on_Si": 0.24, "share_of_its_oxygens_on_Hf": 0.65}, "Nb": {"effective_coordination_number": 4.77, "oxygen_bond_angstrom": 1.919, "share_of_its_oxygens_on_Si": 0.4, "share_of_its_oxygens_on_Hf": 0.45}}, "Si_O_Si_bridges": 42, "oxygens_on_one_Si": 12, "O_O_bonds": 0}, "structure_from_the_learned_potentials": {"cell_angstrom": [10.5, 10.5, 30.0], "elements": "O Si O O Si Si O O O O O Si O Si O Si O O Si O O O O Si Si O Si O Si O Si O O O Si Si O O Si O O O Si O Si O Si Si Si O O O Si Si O O O Si O O O O O O O Si O O O O O O O O O Hf Hf O O O O O O O O Hf O O O O O O O Hf O O O O O O Hf Hf O O O O Hf O Hf Hf O O O Hf Hf O O O O Hf O O O Hf O Hf O O O Hf Hf Hf O Hf O Hf O Hf Hf Hf Hf O O Hf O O O Nb O O O Nb O O Nb O O O La La Nb La O O O O O La", "tags": "100000110010011000101101101111001010101110010001001100001110001000001010212211122222122112221212211112211111122111121221112122222222221111221111111111111111111111111111", "positions_angstrom": [[8.422, 9.02, 9.816], [5.124, 1.172, 6.478], [5.323, 3.706, 8.816], [8.865, 1.651, 6.181], [7.66, 2.62, 6.7], [10.136, 1.412, 7.151], [0.139, 9.119, 12.315], [4.055, 0.444, 10.545], [8.237, 4.099, 6.447], [4.528, 6.225, 8.822], [0.838, 1.044, 12.681], [8.641, 9.618, 8.308], [7.549, 8.554, 5.456], [4.841, 1.436, 11.545], [3.791, 2.658, 12.02], [0.167, 6.698, 8.842], [8.772, 8.165, 7.606], [3.753, 8.69, 9.283], [3.012, 10.109, 9.67], [9.89, 0.076, 8.029], [6.808, 4.439, 12.14], [5.228, 0.784, 12.93], [0.75, 8.021, 8.046], [8.123, 4.729, 11.228], [10.156, 7.629, 11.935], [2.434, 0.303, 8.342], [7.706, 7.69, 10.516], [7.852, 6.048, 10.306], [3.118, 4.142, 11.743], [3.183, 4.384, 10.152], [5.025, 7.752, 8.866], [9.002, 6.321, 5.637], [6.074, 1.939, 10.586], [10.246, 2.674, 8.18], [0.725, 0.996, 11.062], [6.013, 2.256, 9.013], [1.799, 4.369, 12.65], [3.163, 4.462, 7.419], [9.971, 2.593, 9.801], [5.415, 3.418, 14.638], [4.726, 8.22, 13.715], [3.552, 1.296, 6.098], [1.809, 5.321, 7.116], [6.749, 4.287, 17.017], [9.44, 5.14, 6.666], [1.423, 5.681, 8.669], [2.34, 0.419, 6.732], [0.597, 10.14, 13.496], [8.935, 7.883, 5.997], [7.305, 10.165, 7.583], [1.639, 10.245, 10.557], [7.22, 8.923, 14.704], [4.047, 4.688, 8.81], [1.264, 8.144, 6.497], [5.156, 1.198, 8.116], [0.493, 4.634, 6.396], [6.148, 7.925, 10.062], [5.947, 7.883, 14.699], [9.682, 1.085, 10.448], [9.471, 5.82, 8.143], [0.996, 1.225, 6.326], [10.416, 8.448, 5.593], [8.819, 3.634, 10.233], [2.024, 6.709, 6.25], [6.22, 2.295, 5.988], [6.49, 9.203, 6.535], [7.465, 2.416, 8.304], [5.609, 8.139, 7.391], [10.47, 7.113, 10.396], [2.268, 9.375, 6.209], [0.992, 2.551, 10.505], [5.518, 10.246, 5.8], [4.578, 5.011, 24.494], [2.448, 8.112, 16.564], [7.063, 10.259, 22.726], [8.538, 3.26, 24.113], [9.81, 6.999, 20.436], [3.463, 1.405, 19.987], [8.468, 8.77, 20.423], [1.813, 3.256, 22.727], [4.58, 8.508, 24.49], [7.06, 3.261, 22.731], [9.785, 3.268, 22.526], [4.581, 1.51, 24.491], [10.478, 10.094, 18.633], [5.948, 5.011, 23.021], [4.538, 10.262, 22.534], [7.878, 8.363, 17.386], [3.218, 4.851, 20.354], [1.813, 6.756, 22.73], [2.138, 1.504, 24.541], [9.833, 1.512, 24.479], [4.661, 0.857, 16.471], [0.699, 5.007, 23.012], [0.398, 7.002, 18.669], [7.392, 8.511, 24.542], [2.138, 5.004, 24.542], [5.72, 4.887, 20.866], [3.708, 5.679, 17.682], [5.531, 8.456, 20.91], [9.798, 10.428, 20.418], [0.702, 8.506, 23.01], [4.534, 6.762, 22.535], [1.512, 3.324, 18.904], [5.664, 7.11, 18.832], [9.67, 5.677, 14.979], [4.069, 7.905, 17.703], [4.84, 2.986, 18.421], [1.94, 5.459, 18.775], [0.703, 1.506, 23.009], [7.393, 1.509, 24.541], [0.614, 1.466, 20.9], [2.965, 7.281, 19.44], [4.711, 4.305, 16.584], [4.433, 3.205, 20.412], [2.138, 8.508, 24.541], [6.443, 10.115, 19.041], [7.062, 6.759, 22.731], [1.815, 10.257, 22.724], [3.379, 1.359, 17.861], [8.229, 6.506, 19.318], [0.238, 5.084, 20.6], [9.831, 5.012, 24.487], [0.854, 8.676, 17.664], [9.833, 8.508, 24.482], [8.539, 6.758, 24.114], [4.533, 3.265, 22.536], [9.786, 6.761, 22.525], [7.391, 5.009, 24.544], [3.284, 3.256, 24.12], [8.539, 10.258, 24.111], [5.95, 1.509, 23.019], [9.789, 10.26, 22.525], [3.285, 10.256, 24.117], [8.764, 1.648, 19.913], [4.547, 6.504, 20.477], [1.612, 1.093, 17.024], [10.308, 3.083, 20.008], [3.285, 6.756, 24.12], [5.951, 8.51, 23.019], [4.842, 10.377, 20.341], [0.457, 8.592, 20.94], [1.03, 5.065, 17.025], [0.929, 3.071, 16.805], [9.541, 3.357, 18.018], [8.5, 7.722, 11.98], [0.377, 3.295, 14.851], [7.167, 8.318, 19.077], [5.338, 7.912, 16.205], [5.823, 1.598, 20.881], [1.99, 9.726, 14.185], [5.567, 4.938, 13.619], [9.818, 10.342, 14.481], [4.166, 5.265, 12.377], [8.621, 9.582, 15.76], [9.306, 4.726, 12.368], [4.221, 5.595, 15.018], [3.056, 3.079, 16.444], [2.736, 7.379, 14.275], [3.696, 1.171, 14.514], [0.087, 4.784, 13.689], [8.731, 5.604, 17.094], [3.787, 9.77, 18.595], [0.55, 6.734, 12.982], [8.173, 0.584, 16.632], [6.612, 6.4, 14.328], [10.12, 8.418, 16.231], [7.258, 2.074, 18.132]]}, "structure_after_r2SCAN": {"cell_angstrom": [10.5, 10.5, 30.0], "elements": "O Si O O Si Si O O O O O Si O Si O Si O O Si O O O O Si Si O Si O Si O Si O O O Si Si O O Si O O O Si O Si O Si Si Si O O O Si Si O O O Si O O O O O O O Si O O O O O O O O O Hf Hf O O O O O O O O Hf O O O O O O O Hf O O O O O O Hf Hf O O O O Hf O Hf Hf O O O Hf Hf O O O O Hf O O O Hf O Hf O O O Hf Hf Hf O Hf O Hf O Hf Hf Hf Hf O O Hf O O O Nb O O O Nb O O Nb O O O La La Nb La O O O O O La", "tags": "100000110010011000101101101111001010101110010001001100001110001000001010212211122222122112221212211112211111122111121221112122222222221111221111111111111111111111111111", "positions_angstrom": [[8.425, 9.031, 9.816], [5.124, 1.172, 6.478], [5.323, 3.706, 8.816], [8.865, 1.651, 6.181], [7.66, 2.62, 6.7], [10.136, 1.412, 7.151], [0.102, 9.125, 12.31], [4.007, 0.488, 10.537], [8.237, 4.099, 6.447], [4.528, 6.225, 8.822], [0.953, 1.02, 12.645], [8.641, 9.618, 8.308], [7.549, 8.554, 5.456], [4.854, 1.43, 11.532], [3.869, 2.703, 12.014], [0.167, 6.698, 8.842], [8.772, 8.165, 7.606], [3.753, 8.69, 9.283], [3.01, 10.102, 9.661], [9.89, 0.076, 8.029], [6.824, 4.416, 11.988], [5.192, 0.75, 12.91], [0.75, 8.021, 8.046], [8.168, 4.738, 11.154], [10.15, 7.63, 11.921], [2.434, 0.303, 8.342], [7.714, 7.695, 10.498], [7.897, 6.068, 10.248], [3.195, 4.18, 11.72], [3.169, 4.372, 10.127], [5.025, 7.752, 8.866], [9.002, 6.321, 5.637], [6.092, 1.902, 10.575], [10.246, 2.674, 8.18], [0.766, 0.97, 11.034], [6.013, 2.256, 9.013], [1.877, 4.403, 12.616], [3.163, 4.462, 7.419], [10.019, 2.58, 9.798], [5.657, 3.486, 14.557], [4.915, 8.126, 13.456], [3.552, 1.296, 6.098], [1.809, 5.321, 7.116], [6.982, 4.362, 16.944], [9.44, 5.14, 6.666], [1.423, 5.681, 8.669], [2.34, 0.419, 6.732], [0.648, 10.126, 13.46], [8.935, 7.883, 5.997], [7.305, 10.165, 7.583], [1.627, 10.179, 10.531], [7.351, 8.984, 14.486], [4.047, 4.688, 8.81], [1.264, 8.144, 6.497], [5.156, 1.198, 8.116], [0.493, 4.634, 6.396], [6.154, 7.922, 10.052], [6.118, 7.899, 14.491], [9.708, 1.086, 10.468], [9.471, 5.82, 8.143], [0.996, 1.225, 6.326], [10.416, 8.448, 5.593], [8.888, 3.649, 10.184], [2.024, 6.709, 6.25], [6.22, 2.295, 5.988], [6.49, 9.203, 6.535], [7.465, 2.416, 8.304], [5.609, 8.139, 7.391], [10.474, 7.132, 10.383], [2.268, 9.375, 6.209], [1.052, 2.514, 10.463], [5.518, 10.246, 5.8], [4.999, 5.087, 24.285], [2.68, 8.117, 16.412], [7.484, 10.335, 22.518], [8.958, 3.336, 23.904], [10.164, 7.112, 20.246], [3.78, 1.467, 19.891], [8.829, 8.862, 20.296], [2.234, 3.332, 22.519], [5.001, 8.584, 24.282], [7.481, 3.337, 22.522], [10.206, 3.344, 22.317], [5.002, 1.586, 24.282], [10.675, 10.075, 18.373], [6.369, 5.087, 22.812], [4.959, 10.338, 22.325], [8.036, 8.459, 17.253], [3.553, 4.903, 20.194], [2.234, 6.832, 22.521], [2.559, 1.58, 24.332], [10.254, 1.588, 24.271], [4.694, 0.788, 16.283], [1.12, 5.083, 22.804], [0.67, 7.073, 18.455], [7.813, 8.587, 24.333], [2.558, 5.08, 24.334], [6.085, 4.942, 20.647], [4.018, 5.735, 17.564], [5.951, 8.524, 20.699], [10.192, 10.488, 20.21], [1.123, 8.582, 22.801], [4.955, 6.838, 22.326], [1.837, 3.374, 18.754], [5.952, 7.202, 18.636], [9.799, 5.673, 14.922], [4.313, 7.986, 17.54], [5.09, 2.988, 18.229], [2.232, 5.538, 18.627], [1.124, 1.582, 22.801], [7.814, 1.585, 24.332], [1.007, 1.521, 20.691], [3.28, 7.328, 19.306], [4.952, 4.329, 16.464], [4.741, 3.256, 20.231], [2.559, 8.584, 24.332], [6.806, 10.238, 18.915], [7.483, 6.835, 22.522], [2.236, 10.333, 22.516], [3.582, 1.401, 17.739], [8.511, 6.622, 19.225], [0.622, 5.187, 20.411], [10.252, 5.088, 24.278], [0.99, 8.684, 17.306], [10.254, 8.584, 24.273], [8.96, 6.834, 23.905], [4.954, 3.341, 22.327], [10.206, 6.837, 22.316], [7.812, 5.085, 24.335], [3.704, 3.332, 23.911], [8.96, 10.334, 23.902], [6.371, 1.585, 22.81], [10.21, 10.336, 22.316], [3.706, 10.332, 23.908], [9.141, 1.701, 19.795], [4.881, 6.536, 20.273], [1.822, 1.162, 16.863], [10.657, 3.16, 19.881], [3.706, 6.832, 23.911], [6.372, 8.586, 22.81], [5.188, 10.462, 20.16], [0.855, 8.674, 20.732], [1.382, 5.133, 16.859], [1.157, 3.165, 16.673], [9.823, 3.48, 17.932], [8.497, 7.706, 11.963], [0.522, 3.3, 14.758], [7.444, 8.405, 19.01], [5.517, 7.958, 15.993], [6.193, 1.702, 20.658], [2.036, 9.666, 14.125], [5.694, 4.983, 13.511], [9.925, 10.443, 14.468], [4.23, 5.321, 12.3], [8.665, 9.634, 15.647], [9.309, 4.734, 12.334], [4.38, 5.622, 14.907], [3.283, 3.123, 16.302], [2.926, 7.337, 14.061], [3.617, 1.243, 14.432], [0.149, 4.783, 13.603], [8.852, 5.7, 16.993], [4.117, 9.827, 18.488], [0.588, 6.725, 12.912], [8.212, 0.654, 16.49], [6.8, 6.406, 14.189], [10.171, 8.366, 15.98], [7.571, 2.17, 18.083]]}, "run_times": ["melt and quench of 2 cells with the learned potential PET-MAD, 64 runs (168 atoms): 2,417 to 5,120 s each on 4 vCPUs (AMD EPYC, Intel Xeon).", "r²SCAN relaxation, 127 runs (168 atoms): 125 to 1,059 s each on 16 vCPUs (AMD EPYC, Intel Xeon).", "HSE06 single point, 4 runs (168 atoms): 414 to 1,059 s each on 16 vCPUs (AMD EPYC, Intel Xeon)."]}